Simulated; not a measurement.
{"material": "amorphous Al₉₅Zr₅ oxide", "family": "amorphous high-κ oxides", "design": {"base": "Al", "second": "Zr", "second_percent": 5, "third": null, "third_percent": 0, "fourth": null, "fourth_percent": 0, "nitrogen": 0}, "nominal_atomic_percent": {"Al": 37.62, "O": 60.4, "Zr": 1.98}, "method": "One cell of this glass, which learned potentials quenched from the melt and DFT then relaxed. One cell's values scatter about the glass's. Springs kept the hot anions from pairing. So fast a quench leaves more disorder than a real glass has, and the composition may really crystallise or unmix. VASP then calculated the cells in r²SCAN+rVV10 at one k-point, without spin. A cell counts as relaxed if no force is over 0.15 eV/Å. A learned potential proposes how the ions follow a strain or a field, and directions in which it slides are pinned. That can leave one cell's modulus a fifth too high. The moduli are Voigt's averages, an upper bound. Neighbours are counted within 1.32 times the cation's usual distance to its three nearest anions, and their means are over the cations. The mean bond length averages each kind of bond's median. The formation energy is from the elements' crystals and molecules, whose runs had their own cutoff and k-meshes, with no correction. The electrons' responses are plain r²SCAN's. The spectrum is of independent electrons on a finer mesh, with the empty bands raised by HSE06's shift. Tauc's line is fitted where α is 30,000 to 100,000 per cm, and no gap is given where it ends well below the cells' lowest transitions. The index is at 633 nm, from ε∞ in a finite field, with that spectrum's dispersion.", "check_against_measurements": {"summary": "Against measurements on dense films and bulk glasses of oxides and oxynitrides, this method's mean error, and its root-mean-square error in a change, were: density 1% low and 5% (45 cases); Young's modulus 18% low and 21% (29 cases); index 1% high and 3% (34 cases); dielectric constant κ 3% low and 37% (76 cases); Tauc gap 13% low and 23% (31 cases, and 1 with no value). Over amorphous materials of all sorts, they were 1% high and 2% for 50 bond lengths, and 1% high and 13% for 53 coordination numbers. No formation energy or thermal conductivity was compared.", "properties": {"density": {"bar": "met", "least_change_taken_as_resolved": "12%"}, "Young's modulus": {"bar": "missed, with an error in a change of 21% (23% among films), against a bar of 11% and 64% for predicting no change", "least_change_taken_as_resolved": "26%"}, "refractive index": {"bar": "missed, with an error in a change of 4.1% among films, against a bar of 3.5% and 19% for predicting no change", "least_change_taken_as_resolved": "7%"}, "dielectric constant κ": {"bar": "missed, with an error in a change of 37% (45% among films), against a bar of 15% and 90% for predicting no change", "least_change_taken_as_resolved": "57%"}, "Tauc gap": {"bar": "missed, with an error in a change of 23%, against a bar of 9% and 39% for predicting no change", "least_change_taken_as_resolved": "26%"}, "mean bond length": {"bar": "missed, with an error in a change of 2.7% among films, against a bar of 2% and 22% for predicting no change", "least_change_taken_as_resolved": "4%"}, "mean coordination number": {"bar": "missed, with an error in a change of 13% (15% among films), against a bar of 10% and 69% for predicting no change", "least_change_taken_as_resolved": "17%"}}}, "atoms_in_the_cell": {"Al": 38, "O": 61, "Zr": 2}, "density_g_per_cm3": 3.327, "youngs_modulus_gpa": 177.428, "mean_coordination": 4.65, "mean_bond_length_angstrom": 1.834, "formation_energy_ev_per_atom": -3.245, "static_dielectric_constant": 8.877, "refractive_index": 1.709, "tauc_gap_ev": 5.279, "bulk_modulus_gpa": 134.319, "shear_modulus_gpa": 69.316, "electronic_dielectric_constant": 2.874, "hse06_gap_between_levels_at_gamma_ev": 5.249, "failures": [], "structure_from_the_learned_potential": {"cubic_cell_side_angstrom": 10.306, "positions_angstrom": {"Al": [[6.199, 8.122, 5.903], [3.074, 2.936, 3.878], [1.393, 0.651, 6.692], [0.907, 8.043, 6.09], [4.571, 0.013, 4.123], [5.469, 4.063, 0.419], [5.604, 6.807, 0.357], [9.527, 4.011, 7.208], [9.717, 0.774, 2.175], [3.445, 5.5, 2.436], [7.475, 2.985, 2.617], [2.022, 4.919, 6.119], [5.006, 1.54, 1.257], [8.349, 5.596, 2.414], [0.666, 3.784, 1.945], [4.892, 9.54, 10.139], [7.075, 0.002, 3.221], [0.299, 2.465, 4.742], [8.65, 3.831, 9.956], [1.982, 0.027, 0.726], [8.172, 8.033, 0.823], [3.796, 5.487, 8.401], [6.281, 3.117, 7.925], [3.486, 8.551, 7.597], [2.618, 7.392, 0.065], [9.442, 8.374, 3.516], [8.678, 1.39, 7.476], [8.923, 6.662, 7.842], [1.829, 10.146, 3.843], [7.289, 8.805, 8.372], [7.802, 5.709, 5.019], [6.025, 2.385, 5.251], [7.726, 0.423, 0.346], [3.36, 7.427, 4.831], [4.999, 4.998, 5.364], [0.894, 4.848, 9.259], [5.327, 0.647, 7.313], [0.657, 6.64, 1.542]], "O": [[5.422, 0.507, 2.667], [3.241, 9.04, 4.091], [0.601, 8.632, 4.456], [6.977, 1.69, 7.015], [4.855, 5.476, 1.428], [5.249, 5.521, 9.355], [1.902, 6.669, 5.629], [3.671, 0.351, 0.71], [2.645, 4.337, 9.116], [2.029, 9.27, 6.831], [9.027, 2.81, 8.479], [7.18, 1.828, 4.033], [7.7, 4.506, 3.716], [6.006, 0.678, 10.297], [10.116, 0.33, 7.382], [4.164, 9.917, 8.458], [1.595, 8.818, 10.23], [5.917, 3.01, 1.825], [8.889, 10.048, 3.444], [6.198, 3.919, 6.323], [8.813, 5.418, 6.419], [10.24, 5.335, 2.427], [1.709, 3.61, 4.933], [7.274, 6.589, 1.239], [9.467, 2.654, 6.043], [8.139, 0.084, 8.813], [0.865, 4.654, 7.406], [2.458, 3.96, 2.46], [0.963, 0.862, 5.013], [1.11, 0.073, 2.252], [4.222, 7.99, 0.545], [6.236, 8.293, 9.68], [6.196, 6.354, 5.297], [9.275, 5.24, 8.924], [6.186, 9.2, 4.418], [7.348, 9.382, 1.547], [8.762, 7.977, 9.43], [2.358, 6.813, 1.919], [3.898, 5.935, 4.094], [4.792, 2.193, 8.098], [10.265, 7.774, 7.494], [6.85, 3.591, 9.526], [9.708, 7.831, 1.801], [3.721, 5.03, 6.683], [6.258, 9.49, 7.117], [1.121, 6.323, 10.178], [8.186, 1.597, 1.627], [0.013, 2.444, 2.962], [8.526, 6.919, 3.902], [7.562, 7.548, 7.145], [3.114, 7.127, 8.594], [4.898, 0.984, 5.609], [9.55, 10.264, 0.514], [4.373, 7.902, 6.219], [4.162, 2.854, 0.282], [8.27, 4.143, 1.35], [2.269, 1.989, 7.225], [1.416, 0.976, 9.664], [3.101, 1.203, 3.656], [4.659, 3.454, 4.452], [0.319, 3.663, 0.204]], "Zr": [[2.938, 2.236, 9.073], [10.251, 9.495, 9.094]]}}, "structure_relaxed_by_dft": {"cubic_cell_side_angstrom": 10.291, "positions_angstrom": {"Al": [[6.182, 8.111, 5.889], [3.076, 2.927, 3.869], [1.398, 0.656, 6.681], [0.899, 8.025, 6.078], [4.564, 0.011, 4.108], [5.468, 4.066, 0.42], [5.599, 6.807, 0.361], [9.507, 4.004, 7.204], [9.697, 0.77, 2.175], [3.44, 5.489, 2.435], [7.463, 2.981, 2.618], [2.019, 4.903, 6.111], [4.994, 1.546, 1.253], [8.339, 5.582, 2.416], [0.669, 3.773, 1.942], [4.882, 9.535, 10.123], [7.062, 0.002, 3.211], [0.296, 2.462, 4.734], [8.641, 3.815, 9.949], [1.97, 0.032, 0.719], [8.164, 8.02, 0.822], [3.796, 5.481, 8.388], [6.283, 3.114, 7.913], [3.474, 8.537, 7.586], [2.611, 7.381, 0.07], [9.425, 8.359, 3.516], [8.668, 1.391, 7.446], [8.91, 6.655, 7.843], [1.827, 10.132, 3.834], [7.274, 8.789, 8.353], [7.787, 5.702, 5.021], [6.018, 2.376, 5.248], [7.716, 0.423, 0.339], [3.354, 7.412, 4.818], [4.995, 4.985, 5.359], [0.893, 4.842, 9.247], [5.311, 0.648, 7.301], [0.657, 6.633, 1.555]], "O": [[5.413, 0.502, 2.65], [3.235, 9.021, 4.079], [0.602, 8.62, 4.448], [6.965, 1.685, 6.992], [4.847, 5.477, 1.425], [5.249, 5.523, 9.341], [1.896, 6.651, 5.622], [3.658, 0.359, 0.702], [2.644, 4.342, 9.11], [2.021, 9.256, 6.82], [9.008, 2.798, 8.469], [7.17, 1.818, 4.025], [7.69, 4.494, 3.72], [5.998, 0.683, 10.276], [10.105, 0.337, 7.367], [4.147, 9.909, 8.445], [1.588, 8.804, 10.213], [5.907, 3.01, 1.822], [8.872, 10.031, 3.446], [6.198, 3.919, 6.314], [8.813, 5.415, 6.409], [10.227, 5.322, 2.432], [1.707, 3.606, 4.916], [7.268, 6.574, 1.239], [9.452, 2.647, 6.038], [8.129, 0.077, 8.788], [0.865, 4.636, 7.402], [2.457, 3.947, 2.448], [0.961, 0.861, 5.004], [1.104, 0.079, 2.246], [4.209, 7.989, 0.549], [6.225, 8.286, 9.668], [6.18, 6.344, 5.287], [9.255, 5.224, 8.914], [6.171, 9.184, 4.407], [7.335, 9.364, 1.543], [8.741, 7.952, 9.414], [2.359, 6.804, 1.922], [3.89, 5.916, 4.091], [4.791, 2.197, 8.083], [10.252, 7.766, 7.49], [6.842, 3.587, 9.515], [9.694, 7.823, 1.804], [3.719, 5.025, 6.674], [6.241, 9.475, 7.106], [1.109, 6.314, 10.171], [8.166, 1.591, 1.631], [0.009, 2.44, 2.958], [8.514, 6.902, 3.899], [7.548, 7.53, 7.127], [3.108, 7.118, 8.584], [4.882, 0.981, 5.597], [9.535, 10.244, 0.515], [4.358, 7.891, 6.21], [4.158, 2.858, 0.27], [8.262, 4.132, 1.354], [2.282, 1.997, 7.199], [1.411, 0.967, 9.626], [3.098, 1.198, 3.639], [4.656, 3.443, 4.451], [0.323, 3.649, 0.202]], "Zr": [[2.934, 2.236, 9.054], [10.237, 9.477, 9.068]]}}, "run_times": ["melt and quench on the learned potential PET-MAD-S 1.6 (with VASP's single points, to correct its pressure), 6 runs (101 atoms): 2,758 to 4,601 s each on 4 vCPUs (AMD EPYC, Intel Xeon).", "r²SCAN+rVV10 relaxation in VASP, 6 runs (101 atoms): 164 to 343 s each on 16 vCPUs (AMD EPYC, Intel Xeon).", "r²SCAN response to a field in VASP, 4 runs (101 atoms): 673 to 892 s each on 16 vCPUs (AMD EPYC).", "r²SCAN+rVV10 force constants in VASP, 4 runs (101 atoms): 389 to 681 s each on 16 vCPUs (AMD EPYC, Intel Xeon).", "r²SCAN+rVV10 elastic constants in VASP, 6 runs (101 atoms): 510 to 913 s each on 16 vCPUs (AMD EPYC, Intel Xeon).", "HSE06 levels in VASP, 4 runs (101 atoms): 102 to 152 s each on 16 vCPUs (AMD EPYC, Intel Xeon).", "r²SCAN optical spectrum in VASP, 4 runs (101 atoms): 292 to 553 s each on 16 vCPUs (AMD EPYC, Intel Xeon)."]}